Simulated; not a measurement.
{"formula": "Mn3O4F2", "space_group": "Cm", "property": "relaxed structure and formation energy", "method": {"name": "r²SCAN+U (U = 1.7 eV on Mn)", "program": "dft", "known_error": "On oxides and halides with a U in our tests, it missed measured formation enthalpies by 0.03 eV per atom and volumes by 1% on average. Its competing phases and elements may have used any of our builds. Put on one zero, their energies agreed within 0.13 meV per atom in nine of ten, but about one magnetic run in fifty ended in another state."}, "notes": ["A learned potential took the relaxation's first steps, and DFT finished it. No distortion of lower symmetry was looked for, except any that an order of spins or orbitals brings, so the crystal may be unstable against one.", "The hull is built from a list of measured and predicted phases of these elements, in the same method. Most of those were relaxed by a learned potential and then loosely by DFT, which in a few left the potential's cell as it was.", "The energies of the metals with a U, and of O₂, F₂ and Cl₂, each have a shift that is fitted to measured formation enthalpies.", "In our tests on fluorides of Cr and Co, the method favoured the metal's higher valence by about 0.2 eV per metal atom, which bears on the energy above the hull.", "A label such as Mn1 counts that element's sites, in the structure's order.", "The formation energy is relative to Mn's fitted energy, O₂'s fitted energy and F₂'s fitted energy.", "Its gap is called direct or indirect in the zone of the magnetic cell, which is twice as large as the crystal's primitive cell and folds its bands.", "In our tests on oxides, the gap in r²SCAN with a U missed measured ones by 0.5 eV on average, and was about as often too wide as too narrow.", "r²SCAN+U can choose the wrong magnetic order, or give one to a crystal that really has none."], "caution": "Some of these results are doubtful; see the notes after them.", "values": {"formation_energy_eV_per_atom": -2.166, "energy_above_hull_meV_per_atom": 42, "band_gap_eV": 1.04, "gap_is_direct": false, "least_direct_gap_eV": 1.15, "density_g_per_cm3": 4.72, "volume_Å3_per_atom": 10.43, "magnetic_order": "antiferromagnetic", "kind_of_order_is_decided_in_this_method": true, "net_moment_μB_per_formula_unit": 0.0, "dimensions_of_bonding": 3, "is_polar": true, "nearest_neighbours_Å": {"Mn–O": 1.78, "Mn–F": 1.91}, "neighbours": {"Mn1": "3 O (1 at 1.87 and 2 at 1.89 Å) and 3 F (1 at 1.93, 1 at 2.10 and 1 at 2.18 Å) [MnO₃F₃ octahedron, uneven bonds, angles 81 to 99°]", "Mn2": "5 O (2 at 1.92, 2 at 1.94 and 1 at 2.17 Å) and 1 F at 2.24 Å [MnO₅F octahedron, uneven bonds, angles 77 to 102°]", "Mn3": "4 O (1 at 1.78, 1 at 1.84 and 2 at 1.87 Å) and 2 F at 1.98 and 2.03 Å [MnO₄F₂ octahedron, uneven bonds, angles 84 to 102°]", "Mn4": "5 O (2 at 1.88, 1 at 1.89 and 2 at 1.90 Å) and 1 F at 2.11 Å [MnO₅F octahedron, angles 79 to 100°]", "Mn5": "3 O (2 at 1.87 and 1 at 2.06 Å) and 3 F (1 at 1.91, 1 at 1.96 and 1 at 2.09 Å) [MnO₃F₃ octahedron, angles 80 to 101°]", "Mn6": "4 O (2 at 1.91 and 2 at 1.92 Å) and 2 F at 2.13 and 2.23 Å [MnO₄F₂ octahedron, uneven bonds, angles 77 to 102°]", "O1": "3 Mn (1 at 1.78, 1 at 1.87 and 1 at 2.17 Å, the nearest two 104° apart)", "O2": "3 Mn (1 at 1.84, 1 at 1.89 and 1 at 2.06 Å)", "O3, O4 and O5": "3 Mn at 1.87 to 1.94 Å", "F1 and F4": "3 Mn at 1.93 to 2.24 Å", "F2": "3 Mn (1 at 1.96, 1 at 1.98 and 1 at 2.23 Å, the nearest two 97° apart)", "F3": "3 Mn (1 at 1.91, 1 at 2.10 and 1 at 2.13 Å)"}, "shortest_distances_of_other_pairs_Å": {"Mn–Mn": 2.88}, "lowest_mixture_of_other_formulas": [{"formula": "MnO2", "space_group": "P4_2/mnm", "share_of_atoms": 0.667, "formation_energy_eV_per_atom": -1.836, "structure_is_from": "the Materials Project"}, {"formula": "MnF2", "space_group": "P4_2/mnm", "share_of_atoms": 0.333, "formation_energy_eV_per_atom": -2.953, "structure_is_from": "the Materials Project"}], "energy_above_that_mixture_meV_per_atom": 42}, "structure": {"cell": {"a": 9.235, "b": 6.164, "c": 7.378, "beta": 116.57}, "sites": [["Mn", "2a", 0, 0, 0], ["Mn", "2a", -0.0049, 0, 0.4891], ["Mn", "2a", 0.3147, 0, 0.3435], ["Mn", "2a", 0.3321, 0, 0.817], ["Mn", "2a", 0.6505, 0, 0.6711], ["Mn", "2a", 0.6561, 0, 0.1672], ["O", "2a", 0.1059, 0, 0.2839], ["O", "2a", 0.4133, 0, 0.6226], ["O", "4b", 0.1611, 0.1968, 0.6691], ["O", "4b", 0.3233, 0.3025, 0.3315], ["O", "4b", 0.492, 0.1945, 0.9877], ["F", "2a", 0.2485, 0, 0.0409], ["F", "2a", 0.5391, 0, 0.374], ["F", "2a", 0.7596, 0, 0.9603], ["F", "2a", 0.8881, 0, 0.7084]], "relaxed_in": "r²SCAN+U (U = 1.7 eV on Mn)", "before_relaxation": {"source": "a calculated one from the Materials Project", "space_group": "Cm", "cell": {"a": 9.17, "b": 6.298, "c": 7.695, "beta": 116.02}, "sites": [["Mn", "2a", 0, 0, 0], ["Mn", "2a", 0.003, 0, 0.4785], ["Mn", "2a", 0.3227, 0, 0.3408], ["Mn", "2a", 0.3355, 0, 0.81], ["Mn", "2a", 0.6547, 0, 0.6574], ["Mn", "2a", 0.6596, 0, 0.1623], ["O", "2a", 0.1007, 0, 0.291], ["O", "2a", 0.43, 0, 0.6104], ["O", "4b", 0.1604, 0.1937, 0.6563], ["O", "4b", 0.3293, 0.304, 0.3253], ["O", "4b", 0.498, 0.1974, 0.9872], ["F", "2a", 0.2291, 0, 0.043], ["F", "2a", 0.5427, 0, 0.3497], ["F", "2a", 0.7737, 0, 0.9632], ["F", "2a", 0.8863, 0, 0.697]]}}, "notes_on_the_results": {"notes": ["Through their 3 O and 3 F, Mn1 and Mn5 each share edges with 2 Mn, and corners with 8 Mn (Mn–O/F–Mn 126 to 133°). Through their 5 O and 1 F, Mn2 and Mn4 each share edges with 2 Mn, and corners with 8 Mn (Mn–O/F–Mn 127 to 145°). Through their 4 O and 2 F, Mn3 and Mn6 each share edges with 2 Mn, and corners with 8 Mn (Mn–O/F–Mn 126 to 145°).", "Another structure of this formula, one from the Materials Project in space group P-1, lies 6 meV per atom below the crystal. That structure has a formation energy of −2.172 eV per atom and 10.2 Å³ per atom, and is listed with 18 atoms in its primitive cell. On its own mesh of k-points, that structure's gap is 1.4 eV in r²SCAN+U (a full calculation may find another magnetic order, and a gap that differs by about 1 eV).", "Occupations of the d shells' natural orbitals, out of 1 for each spin, with U = 1.7 eV on Mn: Mn1, majority 0.99 × 3, 0.97, 0.43 and minority 0.25, 0.12, 0.11, 0.08, 0.05; Mn2, majority 0.99 × 3, 0.97, 0.45 and minority 0.25, 0.13, 0.08, 0.07, 0.06; Mn3, majority 0.99 × 2, 0.98, 0.49, 0.45 and minority 0.33, 0.28, 0.17, 0.14, 0.12; Mn4, majority 0.99 × 3, 0.53, 0.47 and minority 0.32, 0.24, 0.16, 0.15, 0.10. Other sites are left out.", "The electrons with a U may settle in several states, and this is the lowest that a search found in this cell."]}, "run_times": {"relaxation_and_ground_state": ["The learned potential PET-OMat, first guess at the structure, which DFT may not use (18 atoms): 10 s on 4 vCPUs (AMD EPYC).", "r²SCAN+U single point, 30 runs (18 atoms, spin-polarised): from 29 s (48 k-points) to 64 s (80 k-points, light settings) on 4 vCPUs (Intel Xeon), summing to 24 min.", "r²SCAN+U single point, 33 runs (spin-polarised): from 7 s (36 atoms, 18 k-points, light settings) to 58 s (36 atoms, 108 k-points) on 16 vCPUs, summing to 12 min.", "r²SCAN+U search for the lowest filling of the orbitals, 2 runs (spin-polarised, light settings): 70 s (18 atoms, 16 k-points) and 94 s (36 atoms, 9 k-points) on 4 vCPUs (Intel Xeon).", "r²SCAN+U relaxation, 8 runs (spin-polarised): from 27 s (18 atoms, 100 k-points, 7 steps) to 95 s (18 atoms, 192 k-points, 11 steps) on 16 vCPUs, summing to 6.8 min.", "r²SCAN+U single point with band energies, 2 runs (36 atoms, 108 k-points, spin-polarised): 99 s (bands at 43 k-points) and 4.1 min (bands at 80 k-points) on 16 vCPUs (Intel Xeon).", "Together these used 8.4 vCPU-hours."]}}